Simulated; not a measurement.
{"formula": "Sr2FeTaO6", "space_group": "P2_1/c", "property": "band gap and magnetic moments under pressure", "method": {"name": "r²SCAN+U (U = 2.5 eV on Fe), from cells of slightly less and more volume with the shape and atoms relaxed, at 0 K", "program": "dft", "known_error": "In our tests of r²SCAN on nine mostly stiff crystals without moments, the gap's dE/d ln V was on average 1.0 eV from the measured one and its dE/dP 7 meV per GPa, though a soft crystal's error per GPa can be many times that, and those tests say nothing of a magnet's slopes."}, "notes": ["The slopes leave out spin–orbit coupling, which can change them.", "The remaining notes are on the crystal's structure and ground state.", "In our tests on oxides, the gap in r²SCAN with a U missed measured ones by 0.5 eV on average, and was about as often too wide as too narrow.", "r²SCAN+U can choose the wrong magnetic order, or give one to a crystal that really has none."], "caution": "Some of these results are doubtful; see the notes after them.", "structure": {"cell": {"a": 5.634, "b": 5.613, "c": 9.724, "beta": 125.41}, "sites": [["Sr", "4e", 0.2473, 0.0087, 0.7497], ["Fe", "2a", 0, 0, 0], ["Ta", "2d", 0.5, 0, 0.5], ["O", "4e", 0.2141, 0.2343, 0.4748], ["O", "4e", 0.2408, 0.7386, 0.4746], ["O", "4e", 0.3012, 0.0034, 0.2525]], "relaxed_in": "r²SCAN+U (U = 2.5 eV on Fe)", "starting_structure": "a calculated one from the Materials Project"}, "values": {"gap_slope_with_pressure_meV_per_GPa": null, "gap_slope_with_log_volume_eV": null, "least_direct_gap_slope_with_log_volume_eV": null, "log_moment_slope_with_log_volume": 0.04, "hydrostatic_bulk_modulus_GPa": 173}, "ground_state": {"method": "r²SCAN+U", "program": "dft", "energy_above_hull_meV_per_atom": 0, "band_gap_eV": 2.68, "band_gap_with_spin_orbit_eV": 2.64, "magnetic_order": "antiferromagnetic"}, "notes_on_the_results": {"notes": ["With 2% less and more volume (steps of 0.02 in ln V), and the shape and atoms relaxed, in the same magnetic order, the pressure changes by +3.62 and −3.32 GPa, which is a bulk modulus of 173 GPa. Each 1% of volume changes a by 0.30%, b by 0.35% and c by 0.33%, and the angles too.", "The r²SCAN+U gap changes by +10 meV when squeezed and by −19 meV when stretched. Those make no single slope. The squeezed side alone gives a dE/d ln V of −0.51 eV and the stretched side −0.93, and neither counts as a result.", "The least direct gap changes by +11 meV when squeezed and by −19 meV when stretched. Those make no single slope. The squeezed side alone gives a dE/d ln V of −0.54 eV and the stretched side −0.97, and neither counts as a result.", "The integral of the spin density's size, which is 0.50 μB per atom, changes by −0.08% when squeezed and by +0.07% when stretched, so d ln m/d ln V is 0.04.", "Its elastic constants didn't settle whether the structure is mechanically stable, and these results are for it with its symmetry kept."]}, "run_times": {"this_property": ["r²SCAN+U relaxation in a fixed cell, 9 runs (40 atoms, 80 k-points, spin-polarised): from 43 s (1 step) to 2.4 min (6 steps) on 16 vCPUs (AMD EPYC), summing to 14 min.", "r²SCAN+U single point with band energies, 3 runs (40 atoms, 80 k-points, spin-polarised): from 60 s (bands at 36 k-points) to 65 s (bands at 35 k-points) on 16 vCPUs (AMD EPYC), summing to 3.1 min.", "Together these used 4.4 vCPU-hours."]}}